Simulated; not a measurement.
{"formula": "CsRbCdPb", "space_group": "P2_1/m", "property": "elastic stiffness", "method": {"name": "r²SCAN, from the stresses under strains of about 1% with the atoms relaxed, at 0 K", "program": "dft", "known_error": "In our tests of r²SCAN on semiconductors and insulators without moments, the bulk modulus was typically 6% from the measured one (167 crystals), and the shear modulus 4%, mostly too high (57). The strained cells have tetrahedra with Blöchl's correction."}, "notes": ["The constants are the independent ones, in Voigt's notation, with x along a and y in the plane of a and b.", "The first three moduli are a polycrystal's, as Hill's means of Reuss's and Voigt's bounds, and they give the sound speeds and the Debye temperature. The hydrostatic bulk modulus is a single crystal's, in the limit of zero pressure. The minimum conductivity is Cahill's estimate of what vibrations alone would carry in the same solid fully disordered, at high temperature, and isn't the crystal's.", "An elastically stable crystal can still have unstable vibrations.", "The values leave out spin–orbit coupling.", "The remaining notes are on the crystal's structure and ground state.", "Without spin–orbit coupling, the gap in r²SCAN of a compound of Pb, Bi or Po can be far wider than the real one, as it is in PbTe and Bi₂Te₃."], "caution": "Some of these results are doubtful; see the notes after them.", "values": {"bulk_modulus_GPa": 11.7, "shear_modulus_GPa": 5.6, "young_modulus_GPa": 14.4, "poisson_ratio": 0.3, "elastically_stable": true, "elastic_constants_GPa": {"C11": 19.2, "C12": 5.8, "C13": 10.1, "C22": 17.4, "C23": 10.3, "C33": 17.2, "C44": 10.5, "C55": 6.9, "C66": 5.4, "C15": -2.9, "C25": 2.4, "C35": 1.6, "C46": 2.6}, "density_g_per_cm3": 4.91, "hydrostatic_bulk_modulus_GPa": 11.7, "bulk_modulus_bounds_GPa": [11.7, 11.8], "shear_modulus_bounds_GPa": [4.7, 6.4], "universal_anisotropy_index": 1.8, "bulk_over_shear_modulus": 2.11, "young_moduli_along_x_y_z_GPa": [11.1, 10.9, 8.1], "linear_compressibilities_along_x_y_z_per_TPa": [30.6, 36.9, 18.5], "longitudinal_sound_speed_km_per_s": 1.97, "transverse_sound_speed_km_per_s": 1.06, "mean_sound_speed_km_per_s": 1.19, "debye_temperature_K": 99, "minimum_lattice_thermal_conductivity_W_per_m_K": 0.18}, "structure": {"cell": {"a": 7.163, "b": 6.908, "c": 7.682, "beta": 106.96}, "sites": [["Cs", "2e", 0.4607, 0.25, 0.8231], ["Rb", "2e", 0.8098, 0.25, 0.495], ["Cd", "2a", 0, 0, 0], ["Pb", "2e", 0.2375, 0.25, 0.2692]], "relaxed_in": "r²SCAN", "starting_structure": "a calculated one from the Open Quantum Materials Database"}, "ground_state": {"method": "r²SCAN", "program": "dft", "energy_above_hull_meV_per_atom": 0, "magnetic_order": "none"}, "notes_on_the_results": {"notes": ["The crystal is so anisotropic that its polycrystal's shear modulus, and what follows from that, is only a rough guide."]}, "run_times": {"this_property": ["r²SCAN relaxation in a fixed cell for the elastic constants, 8 runs (8 atoms, 900 k-points): from 39 s (3 steps) to 2.8 min (4 steps) on 16 vCPUs (Intel Xeon), summing to 12 min."]}}